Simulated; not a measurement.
{"formula": "BaAl4Se7", "space_group": "Pc", "property": "an insulator's optical gap, which is its quasiparticle gap less the exciton's binding", "method": {"name": "G₀W₀ with the Wannier–Mott model, starting from the crystal as relaxed in r²SCAN+rVV10", "program": "dft", "as_run": ["Optical gap by G₀W₀, with the Wannier–Mott model in place of the Bethe–Salpeter equation, in the DFT code, from r²SCAN's states on its structure from r²SCAN+rVV10. Spin–orbit coupling, phonons and the ions' screening are left out."], "by_quantity": ["optical gap: G₀W₀ and the Wannier–Mott model, for the lowest exciton, which may be dark or indirect; with the binding by the Wannier–Mott model"], "in_general": "The lowest singlet exciton's binding energy is taken off G₀W₀'s gap from r²SCAN, which copper can make 1 eV too low. Spin–orbit coupling, phonons and the ions' screening are left out. The result missed 45 measured optical gaps above 3 eV by 0.4 eV on average, against HSE06's 0.8. It was 0.3 eV too high in d⁰ and f⁰ oxides under 5 eV, probably partly because our basis is incomplete, and averaged 0.3 too low above 5 eV. The DFT code calculates the quasiparticle levels and solves the equation. Our own scripts extrapolate both in k-points and basis, subtract the binding from the gap, and use the Wannier–Mott formula for an exciton that is too wide.", "caveats": ["No parameter was fitted to measurement, but r²SCAN is G₀W₀'s usual start here because it came nearest to measured gaps in tests, which may have included this crystal."]}, "notes": ["Optical gap by G₀W₀, with the Wannier–Mott model in place of the Bethe–Salpeter equation, in the DFT code, from r²SCAN's states on its structure from r²SCAN+rVV10. Spin–orbit coupling, phonons and the ions' screening are left out."], "caution": "Some of these results are doubtful; see the notes after them.", "values": {"optical_gap_by_G₀W₀_and_the_Wannier–Mott_model_in_eV": "3.97 (with the binding by the Wannier–Mott model)", "energy_of_the_lowest_direct_exciton_by_G₀W₀_and_the_Wannier–Mott_model_in_eV": 3.97, "excess_of_the_least_direct_gap_over_the_band_gap_by_G₀W₀_before_the_exciton_in_eV": 0, "binding_energy_of_the_exciton_that_the_optical_gap_counts_in_eV": "0.15 (by the Wannier–Mott model)", "band_gap_by_G₀W₀_before_the_exciton_in_eV": 4.12, "is_found_to_have_a_dark_or_weak_lowest_exciton_with_no_bright_line_within_0.4_eV_(counted_as_no_if_its_brightness_isn't_calculated)": false}, "structure": {"cell": {"a": 7.652, "b": 6.523, "c": 14.704, "beta": 121.17}, "sites": [["Ba", "2a", 0, 0.1444, 0], ["Al", "2a", 0.0739, 0.3452, 0.3184], ["Al", "2a", 0.3296, 0.1345, 0.8209], ["Al", "2a", 0.559, 0.338, 0.3051], ["Al", "2a", 0.5652, 0.4882, 0.0445], ["Se", "2a", 0.0025, -0.0003, 0.2673], ["Se", "2a", 0.2393, 0.394, 0.5025], ["Se", "2a", 0.2402, 0.4791, 0.739], ["Se", "2a", 0.4703, 0.0125, 0.2253], ["Se", "2a", 0.5596, 0.1358, 0.0061], ["Se", "2a", 0.7481, 0.4745, 0.7401], ["Se", "2a", 0.7788, 0.3522, 0.4913]], "relaxed_in": "r²SCAN+rVV10", "starting_structure": "a measured one from the Crystallography Open Database"}, "notes_on_the_results": {"notes": ["Band gap by G₀W₀: 4.12 eV, direct, at the zone-boundary point k = (0, 0.5, 0). Here k is in the reciprocal axes of the conventional cell.", "The exciton is too wide for the equation's k-meshes, so its binding there isn't settled. The Wannier–Mott model stands in, with r²SCAN's masses and an electronic permittivity of 5.33 by perturbation theory. It gives a binding energy of 0.15 eV. The exciton's brightness isn't calculated.", "Optical gap: 3.97 eV, with a numerical error of about 0.11 eV."], "on_the_method": {"caveats": ["The exciton is too wide for the equation's k-meshes, so its binding there isn't settled. The Wannier–Mott model stands in, with r²SCAN's masses and an electronic permittivity of 5.33 by perturbation theory. It gives a binding energy of 0.15 eV."], "uncertainty_of_the_calculation": {"optical gap": "0.11 eV"}}}, "run_times": {"this_calculation": ["G₀W₀@r²SCAN quasiparticle energies with their ground state, 4 runs (24 atoms): from 23 s (2 k-points, 1,700 bands, 105 eV screening cutoff) to 3.7 min (2 k-points, 3,189 bands, 165 eV screening cutoff) on 16 vCPUs, summing to 7.4 min.", "G₀W₀@r²SCAN quasiparticle energies with their ground state (24 atoms, 2 k-points, 1,560 bands, 100 eV screening cutoff): 40 s on 4 vCPUs (AMD EPYC).", "G₀W₀@r²SCAN quasiparticle energies with their ground state (24 atoms, 2 k-points, 6,145 bands, 260 eV screening cutoff): 4.6 min on 60 vCPUs (AMD EPYC).", "r²SCAN+rVV10 single point with band energies (24 atoms, 18 k-points, bands at 1 k-point): 17 s on 4 vCPUs (AMD EPYC).", "r²SCAN single point (24 atoms, 18 k-points): 17 s on 4 vCPUs (AMD EPYC).", "r²SCAN single point (24 atoms, 64 k-points): 26 s on 16 vCPUs (AMD EPYC).", "r²SCAN single point with band energies, 4 runs (24 atoms): from 19 s (64 k-points, bands at 10 k-points) to 1.7 min (64 k-points, bands at 53 k-points) on 16 vCPUs, summing to 2.9 min.", "r²SCAN single point with band energies (24 atoms, 18 k-points, bands at 5 k-points): 19 s on 4 vCPUs (AMD EPYC).", "r²SCAN DFPT permittivity and Born charges with their ground state (24 atoms, 36 k-points, 144-point k-mesh for the field's response in a reduced basis): 6.3 min on 16 vCPUs (AMD EPYC).", "BSE@r²SCAN singlet and triplet excitons with their ground state and RPA screening, 4 runs (24 atoms, 15 valence and 10 conduction bands, 504 empty bands in the screening, 50 eV screening cutoff): from 96 s (8 k-points) to 9.9 min (12 k-points) on 16 vCPUs, summing to 24 min.", "Together these used 16 vCPU-hours."]}}